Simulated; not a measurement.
{"material": "amorphous SiO₂/largely crystalline HfO₂ with an oxide layer of 75% Be and 25% Y", "family": "dipole layers between amorphous silica and largely crystalline hafnia", "design": {"dopant": "Be", "codopant": "Y", "share": 25}, "added_cations_1e14_per_cm2": {"Be": 5.44, "Y": 1.81}, "method": "Learned potentials made this structure. NEP89 quenched the two films, and PET-MAD relaxed them, and then, with every mass set to 25 u, melted the middle of the stack at 5000 K, held it at 3200 K for 4.5 ps, cooled it to 1400 K in 9 ps and then to 100 K, and relaxed it. r²SCAN at 500 eV (PAW, Γ point, dipole correction) then relaxed it for up to 12 steps, towards 0.12 eV/Å. Atoms tagged 0 stayed where the potentials put them, and those tagged 2 moved as one body. The undoped stacks' and crystalline oxides' values were calculated beforehand in the DFT code, with the same PAW files. A threshold shift is the vacuum step of a blank, which is the same stack with a layer of HfO₂, less this stack's.", "check_against_measurements": "This method missed its check: for six elements, differences between mean shifts were 0.32 V off, where 0.25 was allowed and predicting no change gives 0.44. That supports a large change's direction, and not its size. The other quantities are unchecked. No measured shift was compared for Be. Measured with Y alone, in other stacks: −0.14 V for 0.1 nm of its oxide, and −0.22 V for 0.7 nm (Zheng et al., IEEE Transactions on Electron Devices, 2022).", "limits": "There is no silicon channel, gate metal or fixed charge, and the layer was put at the interface by hand. The potentials have no explicit long-range electrostatics. PET-MAD's energies favour large dipoles more than r²SCAN's do, so it probably exaggerates differences between layers. The slab's free faces can set its gap. The melt's height is fixed by an assumed volume for each oxide, which the added thickness mostly repeats.", "note": "This is one small glass. Its step scatters from glass to glass by 0.6 to 1.2 V, depending on the layer, so only the mean of many is a prediction. A state's shares are as the DFT code divides it among the atoms, and another division would give other shares.", "zero_of_the_shifts": "The blank only adds HfO₂ to HfO₂, which should shift nothing, yet its vacuum step lies 0.26 ± 0.05 V from that of the stack with no layer, for an unknown cause. So the zero of these shifts is unsure by about that much, and those from the blank were mostly more negative than the measured ones. This layer's mean shift is negative from the blank and positive from the stack with no layer, so the calculation doesn't show which way it moves a threshold.", "threshold_shift_of_all_cells_V": {"mean": -0.084, "standard_error": 0.073, "cells": 128, "mean_from_the_stack_with_no_layer": 0.18}, "r2SCAN": {"vacuum_step_hafnia_less_silica_eV": -1.676, "slab_gap_eV": 3.666, "highest_filled_state_shares": {"O": 0.96, "Si": 0.0, "Hf": 0.04, "Be": 0.0, "Y": 0.0}, "lowest_empty_state_shares": {"O": 0.44, "Si": 0.0, "Hf": 0.45, "Be": 0.0, "Y": 0.11}, "threshold_shift_V": 0.083, "largest_force_left_eV_per_angstrom": 0.067, "dopants": {"Be": {"effective_coordination_number": 3.03, "oxygen_bond_angstrom": 1.556, "share_of_its_oxygens_on_Si": 0.62, "share_of_its_oxygens_on_Hf": 0.56}, "Y": {"effective_coordination_number": 5.14, "oxygen_bond_angstrom": 2.248, "share_of_its_oxygens_on_Si": 0.33, "share_of_its_oxygens_on_Hf": 0.67}}, "Si_O_Si_bridges": 39, "oxygens_on_one_Si": 18, "O_O_bonds": 0}, "structure_from_the_learned_potentials": {"cell_angstrom": [10.5, 10.5, 28.0], "elements": "O O O Si O Si O Si O O O Si Si O Si O Si O O Si O O O Si Si O O O Si Si O Si O Si O Si O Si O Si O O Si O Si O O O O Si O O O O O O O O O O Si O Si O Si O O O O O Si O O O O O Hf O Hf Hf Hf Hf O O O O Hf O O Hf O O Hf O O Hf O O Hf O O O Hf O O O O Hf O Hf Hf O O O Hf O Hf O Hf O Hf O O Hf O O O O O O O O O O Hf Hf O Hf O Hf O O Hf O Be Be O Y Be Be O O O O Y O O Be O Be O", "tags": "00010110010111000001011011011100011010101001101101001010110000110101000111112111221121212222221222112111212122122211121211122221211211212212211211111111111111111", "positions_angstrom": [[5.747, 2.725, 7.668], [1.735, 3.892, 5.7], [0.318, 4.396, 7.846], [6.206, 3.042, 9.183], [6.294, 5.914, 7.528], [3.439, 3.752, 10.647], [2.52, 4.255, 9.421], [0.259, 4.372, 6.219], [9.318, 0.576, 5.438], [8.926, 6.76, 11.733], [5.131, 6.697, 5.432], [8.815, 0.654, 11.382], [0.996, 4.845, 9.261], [8.73, 2.099, 12.124], [8.843, 1.992, 6.098], [10.344, 5.91, 5.815], [7.461, 5.685, 8.63], [9.013, 8.357, 6.078], [1.593, 8.544, 7.802], [5.971, 0.205, 10.633], [6.5, 4.325, 5.477], [5.667, 9.31, 9.782], [8.044, 0.971, 14.56], [5.953, 2.95, 6.079], [1.555, 8.031, 9.354], [6.236, 7.193, 12.45], [3.918, 0.04, 8.665], [0.165, 4.144, 10.441], [10.0, 6.814, 12.95], [4.272, 8.961, 9.017], [9.634, 3.344, 5.608], [9.035, 6.769, 6.28], [1.346, 0.962, 8.47], [2.344, 5.614, 13.0], [6.19, 8.376, 15.187], [6.416, 5.857, 5.899], [0.55, 8.867, 10.256], [2.049, 9.017, 6.319], [6.468, 1.57, 9.82], [10.226, 0.905, 8.501], [7.079, 6.404, 10.024], [4.352, 7.884, 7.771], [3.193, 3.701, 6.428], [1.161, 6.458, 9.358], [7.337, 6.337, 11.62], [0.735, 9.336, 5.462], [3.082, 8.324, 9.931], [3.206, 4.863, 11.848], [9.304, 1.963, 7.667], [5.075, 9.524, 15.595], [8.743, 6.346, 7.852], [9.842, 10.011, 7.774], [9.984, 10.407, 12.178], [4.4, 3.028, 5.514], [7.438, 10.341, 11.311], [3.531, 5.275, 6.909], [4.98, 3.675, 10.105], [0.713, 5.695, 12.733], [7.236, 1.981, 5.763], [2.794, 10.474, 6.427], [9.833, 9.723, 6.174], [7.792, 6.409, 5.324], [6.871, 4.143, 13.663], [7.129, 4.812, 12.211], [3.943, 6.858, 6.535], [9.704, 1.113, 10.03], [7.516, 4.09, 8.947], [0.448, 8.188, 12.896], [2.828, 7.73, 5.721], [3.059, 2.506, 7.55], [2.815, 0.906, 7.779], [4.758, 0.483, 11.636], [2.438, 8.22, 18.89], [0.287, 6.59, 17.522], [2.586, 4.854, 14.414], [2.992, 7.112, 13.242], [0.688, 5.597, 22.245], [7.769, 10.364, 17.262], [9.167, 6.614, 16.191], [0.575, 2.108, 18.277], [2.439, 8.261, 21.14], [7.686, 5.597, 22.245], [2.816, 2.358, 11.301], [0.675, 10.362, 14.932], [7.688, 6.85, 20.662], [4.322, 3.79, 16.498], [9.437, 8.26, 21.143], [0.6, 0.139, 17.82], [7.685, 4.126, 20.858], [5.934, 3.01, 21.147], [0.686, 9.376, 20.858], [9.435, 4.449, 22.672], [7.688, 0.345, 22.251], [7.685, 1.599, 20.67], [0.162, 5.442, 15.311], [0.687, 0.344, 22.252], [5.941, 9.698, 22.673], [2.437, 4.447, 22.675], [10.093, 3.538, 15.425], [4.402, 9.095, 16.996], [7.69, 9.378, 20.854], [5.873, 8.353, 19.061], [7.724, 8.823, 18.407], [9.721, 3.333, 19.067], [5.932, 1.642, 22.624], [9.758, 1.954, 16.631], [2.435, 6.89, 22.613], [0.729, 8.664, 17.838], [5.937, 6.892, 22.615], [4.186, 5.597, 22.243], [4.241, 7.496, 18.161], [4.183, 4.124, 20.855], [9.435, 9.696, 22.676], [9.438, 1.64, 22.624], [1.961, 8.969, 14.12], [3.981, 9.056, 14.407], [5.054, 7.22, 14.036], [2.434, 1.637, 22.626], [9.241, 0.134, 15.948], [5.934, 4.452, 22.669], [2.036, 5.839, 16.1], [2.854, 5.688, 18.059], [2.27, 0.389, 13.051], [2.435, 3.007, 21.15], [0.686, 6.849, 20.66], [4.187, 6.85, 20.66], [2.439, 9.695, 22.671], [6.398, 2.579, 13.64], [9.439, 6.89, 22.617], [0.533, 2.443, 13.975], [9.569, 8.638, 16.45], [0.686, 1.597, 20.668], [8.447, 4.724, 16.931], [2.345, 3.116, 19.022], [9.435, 3.009, 21.149], [4.199, 4.041, 18.372], [4.184, 1.598, 20.668], [5.94, 8.261, 21.141], [9.586, 8.506, 19.082], [4.189, 0.344, 22.251], [4.191, 9.377, 20.857], [7.724, 6.969, 17.657], [7.322, 5.044, 18.569], [0.687, 4.124, 20.858], [0.157, 9.157, 11.649], [1.172, 1.011, 14.012], [1.014, 3.78, 16.982], [0.467, 2.525, 11.664], [3.384, 1.007, 12.03], [6.468, 1.302, 14.617], [5.452, 5.749, 18.294], [1.742, 7.902, 15.873], [5.445, 0.538, 15.359], [9.006, 6.897, 14.222], [0.861, 5.118, 18.921], [5.834, 5.135, 14.482], [4.133, 6.42, 15.874], [4.704, 4.938, 15.598], [6.066, 3.439, 18.957], [8.108, 2.195, 13.539], [8.391, 3.758, 14.247]]}, "structure_after_r2SCAN": {"cell_angstrom": [10.5, 10.5, 28.0], "elements": "O O O Si O Si O Si O O O Si Si O Si O Si O O Si O O O Si Si O O O Si Si O Si O Si O Si O Si O Si O O Si O Si O O O O Si O O O O O O O O O O Si O Si O Si O O O O O Si O O O O O Hf O Hf Hf Hf Hf O O O O Hf O O Hf O O Hf O O Hf O O Hf O O O Hf O O O O Hf O Hf Hf O O O Hf O Hf O Hf O Hf O O Hf O O O O O O O O O O Hf Hf O Hf O Hf O O Hf O Be Be O Y Be Be O O O O Y O O Be O Be O", "tags": "00010110010111000001011011011100011010101001101101001010110000110101000111112111221121212222221222112111212122122211121211122221211211212212211211111111111111111", "positions_angstrom": [[5.747, 2.725, 7.668], [1.735, 3.892, 5.7], [0.318, 4.396, 7.846], [6.29, 2.998, 9.147], [6.294, 5.914, 7.528], [3.566, 3.794, 10.573], [2.541, 4.257, 9.418], [0.259, 4.372, 6.219], [9.318, 0.576, 5.438], [9.382, 6.799, 11.684], [5.131, 6.697, 5.432], [8.968, 0.607, 11.423], [1.022, 4.871, 9.246], [8.941, 2.061, 12.152], [8.843, 1.992, 6.098], [10.344, 5.91, 5.815], [7.461, 5.685, 8.63], [9.013, 8.357, 6.078], [1.593, 8.544, 7.802], [6.137, 0.205, 10.565], [6.5, 4.325, 5.477], [5.739, 9.323, 9.729], [8.513, 1.102, 14.692], [5.953, 2.95, 6.079], [1.609, 8.046, 9.349], [6.768, 7.292, 12.456], [3.918, 0.04, 8.665], [0.176, 4.223, 10.445], [10.512, 6.841, 12.86], [4.315, 8.974, 9.007], [9.634, 3.344, 5.608], [9.035, 6.769, 6.28], [1.346, 0.962, 8.47], [2.877, 5.725, 12.904], [6.773, 8.56, 15.117], [6.416, 5.857, 5.899], [0.624, 8.908, 10.242], [2.049, 9.017, 6.319], [6.652, 1.53, 9.719], [10.226, 0.905, 8.501], [7.313, 6.429, 10.05], [4.352, 7.884, 7.771], [3.193, 3.701, 6.428], [1.217, 6.475, 9.334], [7.79, 6.382, 11.593], [0.735, 9.336, 5.462], [3.14, 8.324, 9.933], [3.608, 4.988, 11.68], [9.304, 1.963, 7.667], [5.622, 9.64, 15.614], [8.743, 6.346, 7.852], [9.842, 10.011, 7.774], [10.091, 10.325, 12.245], [4.4, 3.028, 5.514], [7.574, 10.33, 11.286], [3.531, 5.275, 6.909], [5.076, 3.616, 10.037], [1.246, 5.759, 12.64], [7.236, 1.981, 5.763], [2.794, 10.474, 6.427], [9.833, 9.723, 6.174], [7.792, 6.409, 5.324], [7.494, 4.271, 13.689], [7.627, 4.861, 12.194], [3.943, 6.858, 6.535], [9.802, 1.093, 10.056], [7.516, 4.09, 8.947], [0.924, 8.231, 12.823], [2.828, 7.73, 5.721], [3.059, 2.506, 7.55], [2.815, 0.906, 7.779], [4.954, 0.581, 11.556], [3.284, 8.101, 18.809], [1.114, 6.525, 17.436], [3.261, 4.954, 14.274], [3.546, 7.221, 13.165], [1.632, 5.503, 22.13], [8.545, 10.435, 17.364], [9.978, 6.61, 16.134], [1.516, 2.042, 18.156], [3.383, 8.168, 21.025], [8.631, 5.504, 22.13], [2.939, 2.439, 11.29], [1.187, 10.325, 14.888], [8.632, 6.756, 20.546], [5.157, 3.828, 16.362], [10.381, 8.167, 21.028], [1.668, 0.093, 17.8], [8.629, 4.032, 20.742], [6.878, 2.916, 21.032], [1.63, 9.282, 20.742], [10.38, 4.356, 22.557], [8.632, 0.251, 22.136], [8.629, 1.505, 20.554], [0.883, 5.396, 15.207], [1.631, 0.25, 22.136], [6.886, 9.604, 22.557], [3.381, 4.354, 22.559], [10.69, 3.546, 15.464], [5.051, 9.09, 17.012], [8.634, 9.285, 20.738], [6.792, 8.258, 18.926], [8.658, 8.755, 18.298], [10.646, 3.271, 18.966], [6.876, 1.548, 22.508], [10.602, 1.85, 16.602], [3.379, 6.796, 22.497], [1.64, 8.636, 17.715], [6.881, 6.799, 22.499], [5.13, 5.504, 22.128], [5.101, 7.418, 18.087], [5.128, 4.03, 20.739], [10.379, 9.602, 22.56], [10.383, 1.546, 22.508], [2.516, 8.992, 14.008], [4.516, 9.186, 14.428], [5.631, 7.355, 14.041], [3.378, 1.544, 22.51], [9.82, 0.157, 15.882], [6.878, 4.358, 22.554], [2.762, 5.749, 16.038], [3.712, 5.587, 18.003], [2.605, 0.357, 12.927], [3.379, 2.913, 21.034], [1.631, 6.755, 20.544], [5.131, 6.756, 20.544], [3.384, 9.602, 22.555], [6.905, 2.755, 13.814], [10.383, 6.797, 22.502], [0.921, 2.395, 13.892], [10.183, 8.646, 16.481], [1.631, 1.504, 20.552], [9.311, 4.594, 16.818], [3.264, 3.03, 18.892], [10.379, 2.916, 21.033], [5.087, 3.954, 18.251], [5.128, 1.505, 20.552], [6.884, 8.168, 21.025], [10.514, 8.443, 18.986], [5.133, 0.251, 22.135], [5.136, 9.284, 20.741], [8.588, 6.83, 17.61], [8.204, 4.948, 18.484], [1.631, 4.03, 20.742], [0.39, 9.189, 11.672], [1.567, 0.982, 13.92], [1.844, 3.766, 16.845], [0.6, 2.608, 11.63], [3.591, 1.096, 11.928], [6.951, 1.494, 14.789], [6.335, 5.652, 18.158], [2.365, 7.889, 15.771], [5.938, 0.681, 15.496], [9.608, 6.869, 14.197], [1.733, 5.066, 18.839], [6.615, 5.362, 14.542], [4.842, 6.493, 15.887], [5.563, 5.088, 15.659], [6.969, 3.356, 18.841], [8.565, 2.263, 13.628], [9.025, 3.815, 14.167]]}, "run_times": ["melt and quench of 2 cells with the learned potential PET-MAD, 64 runs (161 atoms): 2,073 to 7,025 s each on 4 vCPUs (AMD EPYC, Intel Xeon).", "r²SCAN relaxation, 128 runs (161 atoms): 112 to 794 s each on 16 vCPUs (AMD EPYC, Intel Xeon).", "HSE06 single point, 4 runs (161 atoms): 350 to 705 s each on 16 vCPUs (AMD EPYC, Intel Xeon)."]}